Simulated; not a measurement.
{"formula": "Na2PbAt4", "space_group": "Cmmm", "property": "relaxed structure and formation energy", "method": {"name": "r²SCAN+rVV10", "program": "dft", "known_error": "On compounds with a large volume per atom in our tests, it missed measured formation enthalpies by 0.06 eV per atom and volumes by 1.7% on average."}, "notes": ["A learned potential took the relaxation's first steps, and DFT finished it. No distortion of lower symmetry was looked for, except any that an order of spins or orbitals brings, so the crystal may be unstable against one.", "The values with spin–orbit coupling rest on a further run, with no atom moved. All the others leave it out. In our tests on four compounds of Pb, formation energies lay 0.12 eV per atom below measured enthalpies on average without the coupling, and 0.03 below with it.", "The hull is built from a list of measured and predicted phases of these elements, in the same method. Most of those were relaxed by a learned potential and then loosely by DFT, which in a few left the potential's cell as it was.", "A label such as At1 counts that element's sites, in the structure's order.", "The formation energy is relative to bcc Na, fcc Pb and solid At₂ (a calculated form, as the solid has never been made).", "Our list of phases has no other structure of this formula, so none was compared.", "Nearly all the compounds of At from which the hull is built are copies of like elements' compounds, so a missing competing phase is likelier than usual.", "Spin–orbit coupling, left out unless a result names it, is strong in At. In our r²SCAN tests it raised four astatides' formation energies by 0.2 eV per At atom, lowered KAtF₄'s by as much, and narrowed the astatides' gaps by up to 0.9 eV.", "Astatine has no stable isotope, so this crystal is radioactive.", "The gap in r²SCAN+rVV10 is typically 20 to 30% too narrow, by our tests.", "With spin–orbit coupling a gap in r²SCAN+rVV10 is usually too narrow, so it needn't be nearer the real one than the gap without."], "values": {"formation_energy_eV_per_atom": -0.96, "energy_above_hull_meV_per_atom": 4, "band_gap_eV": 2.61, "gap_is_direct": false, "least_direct_gap_eV": 2.79, "density_g_per_cm3": 6.48, "volume_Å3_per_atom": 40.01, "magnetic_order": "none", "formation_energy_with_spin_orbit_eV_per_atom": -0.826, "band_gap_with_spin_orbit_eV": 1.78, "least_direct_gap_with_spin_orbit_eV": 1.81, "dimensions_of_bonding": 3, "is_polar": false, "nearest_neighbours_Å": {"Na–At": 3.27, "Pb–At": 3.32}, "neighbours": {"Na": "6 At (4 at 3.27 and 2 at 3.28 Å) [NaAt₆ octahedron]", "Pb": "6 At at 3.32 Å [PbAt₆ octahedron]", "At1": "2 Na at 3.28 Å and 2 Pb at 3.32 Å", "At2": "4 Na at 3.27 Å and 1 Pb at 3.32 Å"}, "lowest_mixture_of_other_formulas": [{"formula": "NaAt", "space_group": "Fm-3m", "share_of_atoms": 0.571, "formation_energy_eV_per_atom": -1.26, "structure_is_by_analogy": true}, {"formula": "PbAt2", "space_group": "P6_3mc", "share_of_atoms": 0.429, "formation_energy_eV_per_atom": -0.57, "structure_is_by_analogy": true}], "energy_above_that_mixture_meV_per_atom": 4}, "structure": {"cell": {"a": 9.218, "b": 13.107, "c": 4.636}, "sites": [["Na", "4e", 0.25, 0.25, 0], ["Pb", "2c", 0.5, 0, 0.5], ["At", "4g", 0.2416, 0, 0], ["At", "4j", 0, 0.2467, 0.5]], "relaxed_in": "r²SCAN+rVV10", "before_relaxation": {"source": "a guess, made by putting other elements into another crystal's structure, with its cell estimated from like compounds, by learned potentials and a fit to DFT's volumes", "space_group": "Cmmm", "cell": {"a": 9.295, "b": 13.222, "c": 4.657}, "sites": [["Na", "4e", 0.25, 0.25, 0], ["Pb", "2c", 0.5, 0, 0.5], ["At", "4g", 0.2375, 0, 0], ["At", "4j", 0, 0.2463, 0.5]]}}, "notes_on_the_results": {"notes": ["The relaxed crystal is itself among the listed phases, one built by analogy with a form of Na₂PbI₄.", "No moments survive from a start with parallel spins.", "The band gap is indirect, from the zone-boundary point k = (0, 0, 0.5) to the zone-boundary point k = (0.5, 0.5, 0). The least direct gap lies at the zone-boundary point k = (0.5, 0.5, 0). Here k is in the reciprocal axes of the conventional cell."]}, "run_times": {"relaxation_and_ground_state": ["The learned potential PET-MAD, first guess at the structure, which DFT may not use (7 atoms): 8 s on 4 vCPUs (AMD EPYC).", "r²SCAN+rVV10 single point, 2 runs (7 atoms): 16 s (24 k-points) and 46 s (32 k-points, spin-polarised) on 4 vCPUs (Intel Xeon).", "r²SCAN+rVV10 relaxation (7 atoms, 32 k-points, 23 steps): 6.3 min on 4 vCPUs (Intel Xeon).", "r²SCAN+rVV10 relaxation (7 atoms, 128 k-points, 3 steps): 27 s on 16 vCPUs (AMD EPYC).", "r²SCAN+rVV10 single point with band energies (7 atoms, 32 k-points, bands at 79 k-points): 12 s on 16 vCPUs (Intel Xeon).", "r²SCAN+rVV10 single point with band energies (7 atoms, 32 k-points, bands at 42 k-points): 36 s on 4 vCPUs (Intel Xeon).", "r²SCAN+rVV10+SOC single point with band energies, 2 runs (7 atoms, 24 k-points): 41 s (bands at 12 k-points) and 4.6 min (with a search for the band edges over many further k-points) on 16 vCPUs (Intel Xeon).", "Together these used 2.1 vCPU-hours."]}}